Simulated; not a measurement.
{"formula": "Nb4AlC3", "space_group": "P6_3/mmc", "property": "the elastic constants, and the bulk, shear and Young's moduli, in HSE06+D3", "method": {"name": "small strains in HSE06, starting from the crystal as relaxed in HSE06+D3", "program": "dft", "run_in": "HSE06+D3", "as_run": ["The DFT code strained the relaxed crystal in HSE06+D3. Its stresses are corrected for a coarse k-mesh by runs of r²SCAN+rVV10. r²SCAN+rVV10 has next to no gap there, so a second coarse mesh checks that correction."], "in_general": "The crystal is relaxed in HSE06, with D3 dispersion if its ground state is in HSE06+D3 or has layers, chains or molecules, and strained slightly along each independent direction, in its magnetic order. Each cell's atoms are relaxed on a coarse k-mesh, and r²SCAN's change of stress on a fine one corrects for that, except in magnetic, correlated or nearly gapless insulators. The moduli are Hill's means at 0 K. The DFT code relaxes the crystal and each strained cell's atoms, and gives the stresses. Our own scripts combine them and fit the constants.", "caveats": ["Those differ slightly, which adds to the error of any difference between the runs, and can by itself fail a check."]}, "notes": ["The DFT code strained the relaxed crystal in HSE06+D3. Its stresses are corrected for a coarse k-mesh by runs of r²SCAN+rVV10. r²SCAN+rVV10 has next to no gap there, so a second coarse mesh checks that correction."], "caution": "Some of these results are doubtful; see the notes after them.", "values": {"bulk_modulus_in_HSE06+D3_in_GPa": 258, "shear_modulus_in_HSE06+D3_in_GPa": 181, "Young's_modulus_in_HSE06+D3_in_GPa": 439}, "structure": {"cell": {"a": 3.094, "c": 23.79}, "sites": [["Nb", "4e", 0, 0, 0.1578], ["Nb", "4f", "1/3", "2/3", 0.0554], ["Al", "2c", "1/3", "2/3", 0.25], ["C", "2a", 0, 0, 0], ["C", "4f", "1/3", "2/3", 0.6087]], "relaxed_in": "HSE06+D3", "starting_structure": "a calculated one from the Materials Project"}, "notes_on_the_results": {"notes": ["Elastic constants in GPa (atoms relaxed under strains of about 2%, x along a and y in the plane of a and b): C₁₁ = 504, C₁₂ = 143, C₁₃ = 154, C₃₃ = 413, C₄₄ = 204.", "A polycrystal, by Hill's mean: bulk modulus 258 GPa, shear modulus 181 GPa, Young's modulus 439 GPa, Poisson's ratio 0.22.", "A strain moves atoms by up to 0.06 Å, so a constant may depend on the strain's size.", "With 128 k-points on the coarse mesh in place of 49, the bulk and shear moduli are 258 and 179 GPa, and single strains' stiffnesses move by up to 3%.", "Held at HSE06+D3's lattice and not its own, and with its atoms relaxed, r²SCAN+rVV10 gives a bulk modulus of 280 GPa and a shear modulus of 175 GPa."], "on_the_method": {"caveats": ["With 128 k-points on the coarse mesh in place of 49, the bulk and shear moduli are 258 and 179 GPa, and single strains' stiffnesses move by up to 3%."]}}, "run_times": {"this_calculation": ["r²SCAN+rVV10 relaxation in a fixed cell for the elastic constants, 5 runs (16 atoms, 1,083 k-points): from 23 s (5 steps) to 3.1 min (6 steps) on 16 vCPUs, summing to 5.9 min.", "HSE06+D3 relaxation in a fixed cell for the elastic constants, 4 runs (16 atoms, 49 k-points): from 63 s (4 steps) to 2.9 min (5 steps) on 16 vCPUs, summing to 7.6 min.", "r²SCAN+rVV10 single point for the elastic constants, 6 runs (16 atoms): from 5 s (49 k-points) to 8 s (128 k-points) on 4 vCPUs (AMD EPYC), summing to 40 s.", "r²SCAN+rVV10 single point for the elastic constants, 2 runs (16 atoms, 128 k-points): 4 to 14 s each on 16 vCPUs.", "r²SCAN+rVV10 single point for the elastic constants, 4 runs (16 atoms, 1,083 k-points): 5 to 37 s each on 16 vCPUs, summing to 75 s.", "HSE06+D3 single point for the elastic constants, 4 runs (16 atoms, 128 k-points): 67 s to 4.3 min each on 16 vCPUs (Intel Xeon), summing to 9.2 min.", "Together these used 6.5 vCPU-hours."]}}